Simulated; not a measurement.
{"formula": "Na2MgSiSe4", "space_group": "I-4", "property": "effective masses", "method": {"name": "r²SCAN+rVV10 without spin–orbit coupling or phonons, as the bare bands' conductivity masses, averaged over each edge's carriers at 300 K", "program": "The DFT code and BoltzTraP2 26.3.1", "known_error": "In our tests against HSE06 with spin–orbit coupling, r²SCAN's mean masses were 8% off for the electrons of 12 semiconductors and 13% off for the holes of nine, which were mostly too light."}, "notes": ["A carrier's mass is the harmonic mean over directions.", "The distance to the next band is the least at one k-point, among the states within 0.1 eV of the edge.", "Coordinates of k are in the reciprocal axes of the conventional cell.", "The remaining notes are on the crystal's structure and ground state.", "The gap in r²SCAN+rVV10 is typically 20 to 30% too narrow, by our tests."], "caution": "Some of these results are doubtful; see the notes after them.", "structure": {"cell": {"a": 6.785, "c": 9.032}, "sites": [["Na", "2a", 0, 0, 0], ["Na", "2c", 0, 0.5, 0.25], ["Mg", "2b", 0, 0, 0.5], ["Si", "2d", 0, 0.5, 0.75], ["Se", "8g", 0.188, 0.283, 0.6197]], "relaxed_in": "r²SCAN+rVV10", "starting_structure": "a calculated one from the Alexandria database"}, "values": {"electron_mass_mₑ": 0.26, "electron_masses_by_direction_mₑ": {"in the ab plane": 0.26, "along c": 0.28}, "electron_density_of_states_mass_mₑ": 0.26, "effective_density_of_conduction_states_at_300_K_per_cm3": 3.3e+18, "conduction_bottom_at": "Γ", "distance_to_the_next_conduction_band_eV": 0.92, "hole_mass_mₑ": 2.0, "hole_masses_by_direction_mₑ": {"in the ab plane": 3.0, "along c": 1.2}, "hole_density_of_states_mass_mₑ": 5.4, "effective_density_of_valence_states_at_300_K_per_cm3": 3.1e+20, "valence_top_at": "Γ", "distance_to_the_next_valence_band_eV": 0.0}, "ground_state": {"method": "r²SCAN+rVV10", "program": "dft", "energy_above_hull_meV_per_atom": 32, "magnetic_order": "none"}, "notes_on_the_results": {"notes": ["With spin–orbit coupling the valence top is at a point near k = (0.21, 0, 1), so the holes' masses may differ from these."]}, "run_times": {"this_property": ["r²SCAN+rVV10 single point with band energies, 3 runs (8 atoms, 4×4×4 k-mesh): from 13 s (bands at 1 k-point) to 25 s (bands at 49 k-points) on 4 vCPUs (Intel Xeon), summing to 54 s.", "r²SCAN+rVV10 single point with band energies, 4 runs (8 atoms, 4×4×4 k-mesh): from 14 s (bands at 320 k-points) to 40 s (bands at 261 k-points) on 16 vCPUs (Intel Xeon), summing to 97 s.", "BoltzTraP2, band interpolation and Boltzmann transport (8 atoms, 4 bands, 609 irreducible k-points): 23 s on 4 vCPUs (AMD EPYC).", "Together these used 31 vCPU-minutes."]}}